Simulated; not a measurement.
{"formula": "MgHgBr4", "space_group": "R-3m", "property": "orbital make-up of the electronic states", "method": {"name": "r²SCAN+rVV10, with Löwdin's projections of the states", "program": "our DFT code", "known_error": "In our tests on 61 crystals, our DFT code and VASP agreed within 0.05 eV on a centre and 1 point on a share nine times in ten, but another choice of orbitals often changes a share by 10 to 60% of itself, and typically moves a centre by 0.1 eV, or by 0.3 for an early metal's d and 0.7 for a metal's p."}, "notes": ["Our DFT code projects the states on free atoms' orbitals, made orthogonal by Löwdin's method, and our own script averages over energy, so counts and shares are approximate.", "A shell's centre is the mean energy of the middle 80% of its filled states, over all its element's atoms, and its marks are the means around their 10% and 90% points. Its count includes its share of the bonds, so a formally empty shell has one too.", "Energies are from the valence-band top, and states are counted down to −17 eV. A shell may have gaps between its marks, so its centre is a mean and needn't be a level. Weight in a distant band can pull a mark far out, and the centre too.", "The shares of the highest filled and the lowest empty state are means over any states that are degenerate with them. Those within 0.3 eV can differ, since a flatter band nearby can outweigh that state.", "These states are calculated without spin–orbit coupling, which would split Br 4p and Hg 5d.", "The remaining notes are on the crystal's structure and ground state.", "The gap of a halide in r²SCAN+rVV10 is typically 25 to 35% too narrow, by our tests.", "With spin–orbit coupling a gap in r²SCAN+rVV10 is usually too narrow, so it needn't be nearer the real one than the gap without."], "caution": "Some of these results are doubtful; see the notes after them.", "values": {"filled_shells": {"Hg 5d": {"electrons_per_atom": 10.0, "centre_eV": -5.64, "lower_mark_eV": -5.9, "upper_mark_eV": -4.2}, "Br 4p": {"electrons_per_atom": 5.6, "centre_eV": -1.86, "lower_mark_eV": -3.9, "upper_mark_eV": -0.5}}, "shares_within_0.3_eV_of_the_valence_band_top_percent": {"Br 4p": 90, "Hg 5d": 9}, "shares_within_0.3_eV_of_the_conduction_band_bottom_percent": {"Br 4p": 39, "the rest": 61}, "shares_of_the_highest_filled_state_percent": {"Br 4p": 91, "Hg 5d": 9}, "shares_of_the_lowest_empty_state_percent": {"Br 4p": 34, "the rest": 66}}, "structure": {"cell": {"a": 3.924, "c": 37.882}, "sites": [["Mg", "3a", 0, 0, 0], ["Hg", "3b", 0, 0, 0.5], ["Br", "6c", 0, 0, 0.123], ["Br", "6c", 0, 0, 0.2947]], "relaxed_in": "r²SCAN+rVV10", "starting_structure": "a calculated one, made by putting other elements into a structure from the Materials Project or the Crystallography Open Database and relaxing it with the learned potential PET-OMat"}, "ground_state": {"method": "r²SCAN+rVV10", "program": "our DFT code", "energy_above_hull_meV_per_atom": 18, "magnetic_order": "none"}, "notes_on_the_results": {"notes": ["The rest of the states lies in shells that aren't named, such as most elements' outer s, or in no orbital, as between the atoms. At the conduction-band bottom it is so large that the named shells are a poor description. Most metals' empty p shells aren't projected on, so their neighbours' counts and shares take in part of that weight."]}, "run_times": {"this_property": ["Our DFT code, r²SCAN+rVV10 single point with density of states (6 atoms, 8×8×8 k-mesh, 16×16×16 k-mesh for the density of states): 7 s on 16 vCPUs (AMD EPYC)."]}}